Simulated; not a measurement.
{"formula": "Nd2Ti2O7", "space_group": "P2_1", "property": "relaxed structure and ground state", "method": {"name": "r²SCAN0", "program": "our DFT code", "in_general": "The crystal is relaxed with density functional theory in our DFT code, a plane-wave PAW code, using r²SCAN0, a hybrid of r²SCAN with a quarter of exact exchange, with spin. DFT starts from a learned potential's guess (PET-MAD or PET-OMat) where that lies near the starting structure, and from the starting structure too where the guess goes far. A few collinear magnetic orders are tried wherever a moment survives, and the relaxation keeps the starting symmetry unless such an order lowers it. All this is at 0 K, for perfectly ordered crystals, without zero-point energy, spin–orbit coupling, a Hubbard U or long-range dispersion forces. Here r²SCAN relaxes each crystal first and searches its magnetic orders. r²SCAN0 then relaxes it again on a coarser k-mesh, and its energy is corrected to the usual mesh by the change that r²SCAN shows between the two. In HSE06, where we tested it, that leaves an error of about 2 meV per atom in an insulator, and up to 20 in a metal. Where both functionals give a crystal no moments and a gap of over 0.15 eV, and r²SCAN shows that the coarser mesh displaces its structure, that is corrected in the same way.", "caveats": ["Holding 4f in the core can leave false steps in formation energy against La and Lu, which keep it in the valence. We haven't measured them in r²SCAN0. A frozen 4f shell overstates the lanthanides' contraction. In our r²SCAN tests against measured cells, insulators' volumes were typically 2% too large with Pr or Nd and 1 to 2% too small with Dy to Tm, against 0.5% too large with Y, La or Lu.", "Our PAW files hold the 4f electrons of Nd in the core, as those of a trivalent ion, so its 4f moments and levels are left out unless a method treats that shell by name."]}, "notes": ["Nd is calculated as trivalent, with its 4f electrons held in the core, so their moment and levels are left out. Its PAW file is pslibrary's, regenerated by Quantum ESPRESSO 7.5's atomic code with an added f projector that was set by agreement with VASP.", "Holding 4f in the core can leave false steps in formation energy against La and Lu, which keep it in the valence. We haven't measured them in r²SCAN0. A frozen 4f shell overstates the lanthanides' contraction. In our r²SCAN tests against measured cells, insulators' volumes were typically 2% too large with Pr or Nd and 1 to 2% too small with Dy to Tm, against 0.5% too large with Y, La or Lu."], "structure": {"cell": {"a": 7.634, "b": 5.459, "c": 13.019, "beta": 98.49}, "sites": [["Nd", "2a", 0.1455, 0, 0.0726], ["Nd", "2a", 0.2288, 0.5948, 0.4091], ["Nd", "2a", 0.2811, 0.1051, 0.6198], ["Nd", "2a", 0.3509, 0.5662, 0.8831], ["Ti", "2a", 0.0314, 0.591, 0.6191], ["Ti", "2a", 0.0738, 0.0662, 0.8203], ["Ti", "2a", 0.4145, 0.5584, 0.1747], ["Ti", "2a", 0.4722, 0.0925, 0.3786], ["O", "2a", 0.0234, 0.9054, 0.6835], ["O", "2a", 0.0412, 0.3316, 0.5188], ["O", "2a", 0.0789, 0.8, 0.9056], ["O", "2a", 0.114, 0.3935, 0.7263], ["O", "2a", 0.1291, 0.2826, 0.9282], ["O", "2a", 0.174, 0.6568, 0.1956], ["O", "2a", 0.2231, 0.041, 0.392], ["O", "2a", 0.2728, 0.6777, 0.592], ["O", "2a", 0.3269, 0.004, 0.806], ["O", "2a", 0.3745, 0.2775, 0.1115], ["O", "2a", 0.409, 0.7665, 0.0595], ["O", "2a", 0.4336, 0.4098, 0.3183], ["O", "2a", 0.4689, 0.3323, 0.5206], ["O", "2a", 0.4989, 0.3983, 0.7293]], "relaxed_in": "r²SCAN0", "starting_structure": "a measured one from the Crystallography Open Database", "before_relaxation": {"space_group": "P2_1", "cell": {"a": 7.675, "b": 5.464, "c": 13.002, "beta": 98.52}, "sites": [["Nd", "2a", 0.1452, 0, 0.075], ["Nd", "2a", 0.2282, 0.5898, 0.4069], ["Nd", "2a", 0.2805, 0.0981, 0.6186], ["Nd", "2a", 0.3513, 0.5608, 0.887], ["Ti", "2a", 0.0334, 0.5855, 0.6184], ["Ti", "2a", 0.0757, 0.0625, 0.8209], ["Ti", "2a", 0.4148, 0.5558, 0.1749], ["Ti", "2a", 0.4702, 0.0869, 0.3793], ["O", "2a", 0.0253, 0.9017, 0.6845], ["O", "2a", 0.0409, 0.3184, 0.5204], ["O", "2a", 0.0774, 0.7931, 0.906], ["O", "2a", 0.1133, 0.3896, 0.7285], ["O", "2a", 0.1269, 0.2816, 0.9298], ["O", "2a", 0.1746, 0.6526, 0.1954], ["O", "2a", 0.2248, 0.0368, 0.3923], ["O", "2a", 0.2725, 0.6719, 0.5911], ["O", "2a", 0.326, 0.0028, 0.8067], ["O", "2a", 0.3756, 0.2769, 0.1078], ["O", "2a", 0.4073, 0.7676, 0.0586], ["O", "2a", 0.4338, 0.4062, 0.3188], ["O", "2a", 0.4694, 0.3203, 0.519], ["O", "2a", 0.4999, 0.3955, 0.7305]]}}, "values": {"volume_Å3_per_atom": 12.2, "density_g_per_cm3": 6.14, "band_gap_eV": 5.68, "least_direct_gap_eV": 5.68, "magnetic_order_without_4f_moments": "none"}, "measured": ["Measured at 293 K: a = 7.675 Å, b = 5.464 Å, c = 13.002 Å and β = 98.52° (Ishizawa et al., Acta Crystallographica E, 2013; COD 2237725). The relaxed volume is 0.5% smaller. In the measured cell, the relaxed fractional coordinates put every atom within 0.06 Å of its measured place."], "notes_on_the_results": {"notes": ["Relaxed Nd₂Ti₂O₇: space group P2_1, 44 atoms in the primitive cell, 12.20 Å³ per atom, 6.14 g/cm³", "Neighbours: Nd1 has 7 O at 2.31 to 2.45 Å. Nd2 has 9 O at 2.33 to 2.77 Å [1 more O at 3.03 Å]. Nd3 has 9 O (8 at 2.36 to 2.58 and 1 at 2.95 Å) [3 more O at 3.15 to 3.20 Å]. Nd4 has 8 O at 2.38 to 2.69 Å [1 more O at 3.23 Å]. Ti1, Ti3 and Ti4 have 6 O (5 at 1.75 to 2.02 and 1 at 2.23 to 2.28 Å) [TiO₆ octahedron, uneven bonds, angles 78 to 104°]. Ti2 has 6 O at 1.83 to 2.21 Å [TiO₆ octahedron, uneven bonds, angles 82 to 102°]. O1, O8, O9 and O12 have 2 Ti at 1.91 to 2.02 Å (137 to 158° apart) and 2 Nd at 2.33 to 2.59 Å. O2 and O13 have 2 Ti (1 at 1.94 and 1 at 2.23 to 2.27 Å) and 3 Nd at 2.41 to 2.72 Å. O3, O5 and O11 have 1 Ti at 1.83 to 1.88 Å and 3 Nd at 2.41 to 2.52 Å. O4 and O14 have 2 Ti (1 at 1.80 and 1 at 2.21 to 2.28 Å) (148° apart) and 2 Nd at 2.56 to 2.69 Å. O6 has 2 Ti at 1.94 and 1.97 Å (146° apart) and 2 Nd at 2.45 and 2.77 Å. O7 has 2 Ti at 1.95 and 1.96 Å (161° apart) and 3 Nd (1 at 2.45, 1 at 2.95 and 1 at 3.03 Å). O10 has 1 Ti at 1.75 Å and 2 Nd at 2.31 and 2.38 Å. The shortest Nd–Ti distance is 3.25 Å, Ti–Ti 3.66 Å and Nd–Nd 3.81 Å.", "Formation energy: −3.689 eV per atom, from double hcp Nd (space group P6_3/mmc), ω-Ti (space group P6/mmm; r²SCAN0 puts this form 25 meV per atom lower than hcp Ti) and O₂ molecules.", "Magnetism: no moments. Nd's 4f moment is left out, since its 4f electrons are held in the core.", "r²SCAN had relaxed the crystal to 12.40 Å³ per atom.", "Band gap (r²SCAN0): 5.68 eV, direct, at Γ. On this structure r²SCAN's gap is 3.44 eV, and direct."]}, "run_times": {"this_calculation": ["The learned potential PET-OMat, first guess at the structure, which DFT may not use (44 atoms): 14 s on 4 vCPUs (AMD EPYC).", "Our DFT code, r²SCAN single point, 3 runs (44 atoms): from 29 s (18 k-points, spin-polarised) to 97 s (80 k-points) on 16 vCPUs, summing to 3.0 min.", "Our DFT code, r²SCAN single point (44 atoms, 9 k-points): 16 s on 4 vCPUs (AMD EPYC).", "Our DFT code, r²SCAN relaxation (44 atoms, 18 k-points, 8 steps): 20 s on 16 vCPUs (AMD EPYC).", "Our DFT code, r²SCAN0 relaxation (44 atoms, 9 k-points, 10 steps): 33 min on 16 vCPUs (Intel Xeon).", "Our DFT code, r²SCAN single point with band energies, 2 runs (44 atoms, 18 k-points): 20 s (bands at 5 k-points) and 65 s (bands at 72 k-points) on 16 vCPUs (AMD EPYC).", "Our DFT code, r²SCAN0 single point (44 atoms, 12 k-points): 2.9 min on 16 vCPUs (AMD EPYC).", "Together these used 11 vCPU-hours."]}}